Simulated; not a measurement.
{"formula": "Mg2In8Sn", "space_group": "C2/m", "property": "Mössbauer parameters", "of": {"nucleus": "119Sn"}, "method": {"name": "r²SCAN", "program": "dft", "known_error": "In our tests its isomer shifts missed 27 measured ones by 0.12 mm/s on average, and its splittings were typically a quarter off, and too large for tin(II)."}, "notes": ["The parameters are for atoms at rest. Velocities are for the γ ray of 23.87 keV. The splitting has the sign of eQVzz, for the excited level's tabulated quadrupole moment Q of −132 mb (Stone, IAEA, INDC(NDS)-0833, 2021).", "The isomer shift is against CaSnO₃ or SnO₂, from the density at the nucleus by a straight line that is fitted to the measured shifts of 27 sites. How well it ranks similar crystals hasn't been tested.", "Spin–orbit coupling is left out, which can move the gradients at and beside In and Sn. In our tests it moved some heavy elements' by next to nothing, and Bi's in Bi₂Se₃ by over half."], "caution": "The crystal's structure or ground state is in some doubt; see the notes after the results.", "structure": {"cell": {"a": 21.257, "b": 4.505, "c": 6.325, "beta": 107.87}, "sites": [["Mg", "4i", 0.2971, 0, 0.1935], ["In", "4i", 0.1145, 0, 0.4663], ["In", "4i", 0.1434, 0, 0.9985], ["In", "4i", 0.2896, 0, 0.6697], ["In", "4i", 0.4567, 0, 0.2668], ["Sn", "2a", 0, 0, 0]], "relaxed_in": "r²SCAN", "starting_structure": "a calculated one from the Alexandria database"}, "values": {"sites": {"Sn": {"isomer_shift_mm_per_s": 2.46, "quadrupole_splitting_mm_per_s": -0.4, "Vzz_1e21_V_per_m2": 4.68, "asymmetry": 0.34, "Vzz_axis": "at 37° to its shortest bond (to In)"}}}, "ground_state": {"method": "r²SCAN", "program": "dft", "energy_above_hull_meV_per_atom": 52, "magnetic_order": "none"}, "notes_on_the_results": {"notes": ["At Sn, a coarser mesh of k-points changes the quadrupole splitting by 0.03 mm/s.", "By Löwdin's projections, Sn's valence shell holds 1.43 s and 2.50 p electrons, of which the p orbital along the axis of Vzz holds 0.78 electrons, and the two across it 0.86 each on average. These counts move charge from anions to cations, so they compare only between sites with like neighbours, and to about 0.03 electron. In our tests an imbalance of under 0.2 electron followed the gradient poorly. In a few test crystals an s electron was worth about +3.6 mm/s of shift, and a p electron −0.4.", "The remaining notes are on the crystal's structure and ground state.", "The crystal's relaxation moved far from the starting structure."]}, "run_times": {"this_property": ["r²SCAN single point with electric field gradients, 2 runs (11 atoms): 13 s (336 k-points) and 30 s (750 k-points) on 16 vCPUs (Intel Xeon).", "r²SCAN single point (11 atoms, 336 k-points): 19 s on 16 vCPUs (Intel Xeon).", "Together these used 17 vCPU-minutes."]}}